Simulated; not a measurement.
{"formula": "Cu3GaSe4", "space_group": "I-42m", "property": "optical response and colour of a metal", "method": {"name": "r²SCAN", "program": "dft", "known_error": "In our tests on 21 metals, its reflectance near 633 nm missed the measured one by 4 percentage points in the median, but by 19 to 28 in copper, TiN and AuAl₂, and in an earlier test by 38 in VN."}, "notes": ["The spectrum is that of independent particles, without local fields or spin–orbit coupling. The free electrons' damping isn't calculated, but taken as 0.1 eV. The transitions between bands are smeared by 0.1 eV, and their lifetimes, which would smooth peaks and dips, are left out.", "A reflectance is a flat surface's at normal incidence, and the colour is that of its mirror reflection in daylight. They and ε are means over polarisations. The film is free-standing and has that mean ε, and the sunlight is AM1.5G. The sphere is far smaller than the wavelength, and a value for a range is a mean over photon energy. The dip is the lowest clear local minimum from 390 to 750 nm, and its place is only rough.", "r²SCAN puts the filled d bands of Cu too high, so any transitions from them begin too low, in a true metal by some tenths of an eV.", "The lowest plasmon is taken as the first energy at which ε₁ rises through zero with an ε₂ under 2, or under 5 if that zero is sharp. The strongest peak of energy loss can lie far higher."], "structure": {"cell": {"a": 5.488, "c": 11.137}, "sites": [["Cu", "2a", 0, 0, 0], ["Cu", "4d", 0, 0.5, 0.25], ["Ga", "2b", 0, 0, 0.5], ["Se", "8i", 0.2461, 0.2461, 0.1268]], "relaxed_in": "r²SCAN", "starting_structure": "a calculated one from the Open Quantum Materials Database"}, "values": {"unscreened_plasma_energy_of_free_electrons_eV": 3.65, "polarisation_of_plasmon_and_onset": "none, as they are those of the mean ε", "lowest_plasmon_eV": 1.91, "interband_onset_eV": null, "width_of_clear_window_above_plasmon_eV": 0.41, "reflectance_percent": {"450 nm": 16, "550 nm": 8, "633 nm": 8, "650 nm": 18}, "permittivity_at_633_nm": {"ε1": 0.49, "ε2": 0.72}, "dip_in_reflectance": {"wavelength_nm": 600, "reflectance_percent": 3}, "interband_ε2": {"0.5 eV": 27, "0.75 eV": 20, "1 eV": 6.9, "1.25 eV": 3.4, "1.5 eV": 1.4, "2 eV": 0.53, "3 eV": 2.4, "5 eV": 6.8}, "colour_CIELAB": {"L*": 33, "a*": 5, "b*": -23, "C*": 23}, "sunlight_absorbed_by_an_opaque_piece_percent": 52, "daylight_through_a_10_nm_film_percent": 89, "width_of_hyperbolic_range_eV": 0.0, "absorption_of_a_small_sphere_in_water_um2_per_um3": {"400 to 700 nm": 8.4, "700 to 1350 nm": 34}, "mean_interband_ε2_from_800_to_2500_nm": 11}, "ground_state": {"method": "r²SCAN", "program": "dft", "energy_above_hull_meV_per_atom": 0, "magnetic_order": "none"}, "notes_on_the_results": {"notes": ["The free electrons' plasma energy is 3.65 eV (3.6 across c and 3.7 along c). With the transitions between bands, the lowest plasmon lies at 1.91 eV, where the mean ε₁ rises through zero and ε₂, with the free electrons' part, is 0.78. By axis, the lowest plasmons are: 1.93 eV across c and 1.86 eV along c.", "Up to 8 eV, the mean ε₂ of the transitions between bands has a local peak of 8.9 at 5.4 eV. It is already over 1 at 0.3 eV, the lowest energy that is looked at, so no onset is given. But it falls under 1 higher up. Counting only energies below 5 eV, it stays there longest from 1.67 eV, and that stretch ends at 2.31 eV. It stays under 1 from the plasmon up to 2.31 eV, which is a clear window of 0.41 eV.", "At 633 nm, depending on the polarisation, it reflects 10% across c and 3% along c, a contrast of 8 points by the unrounded values.", "Between 0.5 and 5 eV, a small sphere of it in water absorbs with its most prominent peak at 1.60 eV, where its cross-section for each volume is 114 μm² per μm³ and ε is −3.6 + 1.4i for the polarisation that absorbs most. The sphere's plasmon needs ε₁ near −3.5 and a small ε₂.", "From 1.87 eV to 1.92 eV, ε₁ is negative for one polarisation and positive for another. But to count as hyperbolic it has to be larger in size than ε₂ in both, and no such range is 0.05 eV wide. Within that stretch it comes nearest at 1.89 eV, where ε is −0.37 + 0.84i across c and 0.28 + 0.71i along c."]}, "run_times": {"this_property": ["r²SCAN single point with independent-particle optics (8 atoms, 392 k-points, 49 empty bands, k·p interpolation between the k-points): 24 min on 4 vCPUs (AMD EPYC)."]}}